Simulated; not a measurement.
{"formula": "CaNiRuO6", "space_group": "C2", "property": "relaxed structure and formation energy", "method": {"name": "r²SCAN+U (U = 2.4 eV on Ni)", "program": "dft", "known_error": "On oxides and halides with a U in our tests, it missed measured formation enthalpies by 0.03 eV per atom and volumes by 1% on average. Its competing phases and elements may have used one too. Put on one zero, their energies agreed within 0.13 meV per atom in nine of ten, but about one magnetic run in fifty ended in another state."}, "notes": ["The hull is built from a list of measured and predicted phases of these elements, in the same method. Most of those were relaxed by a learned potential and then loosely by DFT, which in a few left the potential's cell as it was.", "The energies of the metals with a U, and of O₂, F₂ and Cl₂, each have a shift that is fitted to measured formation enthalpies.", "A label such as O1 counts that element's sites, in the structure's order.", "The formation energy is relative to fcc Ca, Ni's fitted energy, hcp Ru and O₂'s fitted energy.", "Our list of phases has no other structure of this formula, so none was compared.", "The calculation leaves out spin–orbit coupling, which is strong on Ru, and can change or remove the moments, and with them the order and any gap.", "r²SCAN+U can choose the wrong magnetic order, or give one to a crystal that really has none."], "caution": "Some of these results are doubtful; see the notes after them.", "structure": {"cell": {"a": 4.921, "b": 8.664, "c": 5.03, "beta": 90.94}, "sites": [["Ca", "2a", 0, 0, 0], ["Ni", "2b", 0, 0.3357, 0.5], ["Ru", "2b", 0, 0.6649, 0.5], ["O", "4c", 0.1276, 0.4977, 0.2947], ["O", "4c", 0.1879, 0.8183, 0.2918], ["O", "4c", 0.1835, 0.1946, 0.2924]], "relaxed_in": "r²SCAN+U (U = 2.4 eV on Ni)", "before_relaxation": {"source": "a calculated one from the Alexandria database", "space_group": "C2", "cell": {"a": 5.014, "b": 9.042, "c": 5.001, "beta": 91.96}, "sites": [["Ca", "2a", 0, 0, 0], ["Ni", "2b", 0, 0.3406, 0.5], ["Ru", "2b", 0, 0.667, 0.5], ["O", "4c", 0.1327, 0.5147, 0.2897], ["O", "4c", 0.1844, 0.8233, 0.2933], ["O", "4c", 0.1989, 0.197, 0.2803]]}}, "values": {"formation_energy_eV_per_atom": -1.47, "energy_above_hull_meV_per_atom": 84, "band_gap_eV": 0.0, "states_at_fermi_level_per_eV_per_atom": 0.11, "unenhanced_sommerfeld_coefficient_mJ_per_K2_per_mol_of_atoms": 0.27, "density_g_per_cm3": 4.58, "volume_Å3_per_atom": 11.91, "magnetic_order": "ferromagnetic", "kind_of_order_is_decided_in_this_method": false, "net_moment_μB_per_formula_unit": 2.0, "dimensions_of_bonding": 3, "is_polar": true, "nearest_neighbours_Å": {"Ni–O": 1.85, "Ru–O": 1.88, "Ca–O": 2.33}, "neighbours": {"Ca": "6 O (2 at 2.33, 2 at 2.38 and 2 at 2.40 Å) [CaO₆ octahedron, angles 84 to 96°]", "Ni": "6 O (4 at 1.85 and 2 at 1.86 Å) [NiO₆ octahedron, angles 82 to 97°]", "Ru": "6 O (2 at 1.88, 2 at 1.89 and 2 at 1.94 Å) [RuO₆ octahedron, angles 79 to 97°]", "O1": "1 Ni at 1.86 Å, 1 Ru at 1.89 Å (Ni–O–Ru 99°) and 1 Ca at 2.38 Å", "O2": "1 Ni at 1.85 Å, 1 Ru at 1.94 Å (Ni–O–Ru 99°) and 1 Ca at 2.33 Å", "O3": "1 Ni at 1.85 Å, 1 Ru at 1.88 Å (Ni–O–Ru 101°) and 1 Ca at 2.40 Å"}, "shortest_distances_of_other_pairs_Å": {"Ni–Ru": 2.85, "Ca–Ni": 3.77, "Ca–Ru": 3.77}, "lowest_mixture_of_other_formulas": [{"formula": "CaRuO4", "space_group": "Pbcn", "share_of_atoms": 0.667, "formation_energy_eV_per_atom": -1.915, "structure_is_from": "OQMD"}, {"formula": "Ni7O8", "space_group": "Fm-3m", "share_of_atoms": 0.238, "formation_energy_eV_per_atom": -1.166, "structure_is_from": "our own calculations"}, {"formula": "O2", "share_of_atoms": 0.095}], "energy_above_that_mixture_meV_per_atom": 84}, "notes_on_the_results": {"notes": ["DFT reaches this structure both by itself and after a learned potential has taken the relaxation's first steps. No distortion of lower symmetry was looked for, except any that an order of spins or orbitals brings, so the crystal may be unstable against one.", "The states at the Fermi level are averaged over about 0.1 eV. Its bands overlap so little that this average may be what gives it most of them, so they and the Sommerfeld coefficient are only rough.", "Through its 6 O, Ca shares corners with 6 Ni and 6 Ru. Through its 6 O, Ni shares edges with 3 Ru, and corners with 6 Ca. Through its 6 O, Ru shares edges with 3 Ni, and corners with 6 Ca.", "The magnetic order is undecided, since the lowest states are too close to rank with confidence.", "Occupations of the d shells' natural orbitals, out of 1 for each spin, with U = 2.4 eV on Ni: Ni, majority 1.00, 0.99 × 2, 0.55 × 2 and minority 0.99 × 3, 0.53, 0.50.", "Any gap is under 0.05 eV, as the valence and conduction bands touch or nearly do. They are at most 0.04 eV apart.", "The crystal comes out as a metal with its U, which suits insulators: a U favours moments, and an order of charges or orbitals that would open a gap can be missed."]}, "run_times": {"relaxation_and_ground_state": ["The learned potential PET-OMat, first guess at the structure, which DFT may not use (9 atoms): 8 s on 4 vCPUs (AMD EPYC).", "r²SCAN+U single point, 11 runs (9 atoms): from 11 s (180 k-points, light settings) to 29 s (180 k-points, spin-polarised, light settings) on 4 vCPUs (AMD EPYC), summing to 3.7 min.", "r²SCAN+U single point, 11 runs (spin-polarised): from 12 s (18 atoms, 96 k-points, light settings) to 2.3 min (36 atoms, 240 k-points) on 16 vCPUs (AMD EPYC), summing to 5.4 min.", "r²SCAN+U search for the lowest filling of the orbitals, 2 runs (9 atoms, 3×3×3 k-mesh, spin-polarised, light settings): 26 to 30 s each on 4 vCPUs (AMD EPYC).", "r²SCAN+U relaxation, 8 runs (spin-polarised): from 21 s (9 atoms, 128 k-points, 10 steps) to 2.3 min (36 atoms, 48 k-points, 15 steps) on 16 vCPUs (AMD EPYC), summing to 8.6 min.", "r²SCAN+U single point with band energies, 5 runs (9 atoms, 960 k-points, spin-polarised): from 37 s (bands at 34 k-points) to 84 s (bands at 605 k-points) on 16 vCPUs (AMD EPYC), summing to 4.1 min.", "Together these used 5.1 vCPU-hours."]}}